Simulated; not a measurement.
{"formula": "CaYMo2O8", "space_group": "I-4", "property": "lattice thermal conductivity", "of": {"temperature_K": 600}, "method": {"name": "the phonons' Boltzmann equation with three-phonon, four-phonon and isotope scattering but none by spins, and wave-like tunnelling between branches, on forces from r²SCAN+U", "program": "The DFT code, phono3py 4.13 and FourPhonon 1.3, with our own scripts for the force constants and the isotopes' scattering", "known_error": "In our test of r²SCAN near 300 K on 7 crystals with such strongly damped phonons, it was typically a factor of 1.4 from the measured value, and mostly too low. None of those was a metal or a magnet, or held hydrogen. Our tests used an earlier version of our scripts."}, "notes": ["The crystal is taken as perfectly ordered, and any mixing of its elements on one kind of site, as in a solid solution, would usually lower the conductivity, and greatly if their masses differ widely.", "The conductivity is a mean over directions, for the perfect lattice as it is at 0 K, whether or not that survives to this temperature.", "The force constants were fitted to the forces in 58 randomly displaced supercells, with Born charges found by perturbation theory with PBEsol+U, on the crystal as relaxed in that, with a U of 4.38 eV on Mo.", "The strongest bonds set the cubic forces' share, which says little of a loosely held atom.", "The carriers' medians are weighted by the heat that each mode carries, and that of the free path needn't be the product of the other two. These medians follow whichever modes still carry the heat, so more scattering can raise them.", "Branches are counted from the lowest at each wavevector.", "The phonons' mesh has 810 wavevectors, and a listed mode's share of the heat is that of all its equivalent wavevectors together. The modes nearest Γ also stand for the longer waves that the mesh misses, so their shares, and those of the lowest frequencies, depend on the mesh.", "Tunnelling between branches is in the conductivity, and is left out of the shares of the heat and of the medians.", "An element's sites are numbered in the order in which the structure lists them.", "The heat capacity and the diffusivity too are the vibrations' alone.", "Wavevectors q are in the reciprocal axes of the conventional cell.", "The remaining notes are on the crystal's structure and ground state.", "The gap in r²SCAN+U may be too narrow, but a U on Mo or W can also open a gap in a crystal that is really a metal.", "r²SCAN+U can choose the wrong magnetic order, or give one to a crystal that really has none.", "A U can give moments to a compound with one d electron that really has none, as it does the metal SrVO₃, and VO₂, whose ions really pair."], "caution": "Some of these results are doubtful; see the notes after them.", "values": {"conductivity_W_per_m_K": 1.9, "conductivity_by_axis_W_per_m_K": {"a": 2.1, "b": 2.1, "c": 1.5}, "isotopically_pure_conductivity_W_per_m_K": 1.9, "conductivity_in_100_nm_grains_W_per_m_K": 1.7, "conductivity_by_axis_within_one_100_nm_grain_W_per_m_K": {"a": 1.9, "b": 1.9, "c": 1.4}, "frequency_below_which_heat_is_carried_in_100_nm_grains_cm-1": {"50%": 63, "90%": 281}, "percent_of_heat_by_the_lowest_three_branches_in_100_nm_grains": 71, "lattice_thermal_diffusivity_mm2_per_s": 0.63, "isochoric_heat_capacity_MJ_per_m3_K": 3.01, "heat_carriers": {"median_free_path_nm": null, "median_speed_km_per_s": 2.9, "median_lifetime_ps": null, "percent_of_heat_capacity_that_carries_half_the_heat": null}, "frequency_below_which_heat_is_carried_cm-1": {"50%": 58, "90%": 248}, "percent_of_heat_by_frequency_cm-1": {"0 to 50": 41, "50 to 100": 30, "100 to 150": 12, "150 to 200": 4, "200 to 250": 3, "250 to 300": 2, "300 to 350": 2, "350 to 400": 3, "over 400": 4}, "percent_of_heat_by_branch": {"1": 27, "2": 24, "3": 24, "4": 2, "5": 2, "6": 2, "7 to 36": 19}, "modes_that_carry_the_most_heat": [{"branch": 3, "at": "q = (1/9, 0, 0)", "equivalent_wavevectors": 4, "frequency_cm-1": 46, "speed_km_per_s": 6.5, "lifetime_ps": null, "percent_of_heat": null}, {"branch": 1, "at": "q = (1/9, 0, 0)", "equivalent_wavevectors": 4, "frequency_cm-1": 15, "speed_km_per_s": 5.5, "lifetime_ps": null, "percent_of_heat": null}, {"branch": 2, "at": "q = (1/9, 0, 1/5)", "equivalent_wavevectors": 8, "frequency_cm-1": 32, "speed_km_per_s": 3.4, "lifetime_ps": null, "percent_of_heat": null}, {"branch": 3, "at": "q = (1/9, 0, 1/5)", "equivalent_wavevectors": 8, "frequency_cm-1": 53, "speed_km_per_s": 5.7, "lifetime_ps": null, "percent_of_heat": null}, {"branch": 3, "at": "q = (0, 0, 1/5)", "equivalent_wavevectors": 2, "frequency_cm-1": 33, "speed_km_per_s": 5.3, "lifetime_ps": null, "percent_of_heat": null}, {"branch": 1, "at": "q = (1/9, 1/9, 1/5)", "equivalent_wavevectors": 8, "frequency_cm-1": 31, "speed_km_per_s": 3.9, "lifetime_ps": null, "percent_of_heat": null}, {"branch": 1, "at": "q = (1/9, 0, 1/5)", "equivalent_wavevectors": 8, "frequency_cm-1": 22, "speed_km_per_s": 3.6, "lifetime_ps": null, "percent_of_heat": null}, {"branch": 2, "at": "q = (1/9, 0, 0)", "equivalent_wavevectors": 4, "frequency_cm-1": 20, "speed_km_per_s": 2.8, "lifetime_ps": null, "percent_of_heat": null}], "heat_capacity_weighted_anharmonic_linewidth_percent_of_frequency": 6.4, "cubic_forces_at_classical_thermal_displacements_percent_of_harmonic": 21, "four_phonon_percent_of_heat_carrying_phonons_scattering": 9, "tunnelling_percent_of_conductivity": 35}, "structure": {"cell": {"a": 5.195, "c": 11.231}, "sites": [["Ca", "2a", 0, 0, 0], ["Y", "2c", 0, 0.5, 0.25], ["Mo", "2b", 0, 0, 0.5], ["Mo", "2d", 0, 0.5, 0.75], ["O", "8g", 0.1589, 0.2414, 0.4148], ["O", "8g", 0.1729, 0.7568, 0.8311]], "relaxed_in": "r²SCAN+U (U = 2.7 eV on Mo)", "starting_structure": "a calculated one from the Alexandria database"}, "ground_state": {"method": "r²SCAN+U", "program": "dft", "energy_above_hull_meV_per_atom": 28, "magnetic_order": "antiferromagnetic"}, "notes_on_the_results": {"notes": ["Those differ slightly, which adds to the error of any difference between the runs, and can by itself fail a check.", "The Born charges and ε∞ were averaged over the lattice's symmetry, which moved the charges by up to 16% of the largest one.", "The isotopes' scattering is by Tamura's formula, with each atom's density of modes from our own sum over 27,777 wavevectors, in place of phono3py's widths.", "The forces are those of the antiferromagnetic state that was calculated, at 0 K. Its spins or orbitals then have less symmetry than the crystal, so the fit averages the force constants over their domains, and misses the harmonic forces by 2.8%. Heat that the spins carry is left out, and so is their scattering of phonons. That scattering would lower the lattice's part, above all where the spins are disordered. In our test at 300 K, MnF₂, MnO and MnTe, and NiO and Fe₂O₃ with a U, came out at 0.7 to 1.4 times their measured conductivities, but Cr₂O₃ at 3.4 times.", "In a piezoelectric crystal single modes' lifetimes are sensitive to the dynamical quadrupoles, which are left out. So the listed modes have no lifetimes or shares of the heat, and only the speed is given for the carriers.", "The conductivity would be 7% higher without four-phonon scattering, and 1% lower in the relaxation-time approximation.", "Our own correction for the longest sound waves, which phono3py's mesh samples poorly, gives 9% of the conductivity.", "The grains' walls are taken to scatter every phonon. The conductivity in grains includes 0.67 W/(m K) of tunnelling, which was calculated again with the walls' scattering added to the modes' widths. The values by axis within one grain include tunnelling.", "Tunnelling isn't calculated again for the mean values without four-phonon scattering and with one isotope of each element, but is held at 0.67 W/(m K).", "By the fitted force constants, the lowest optical mode at Γ is 99 cm⁻¹, moving the atoms mostly along c, with 72% of its kinetic energy on Mo (50% on Mo2 and 21% on Mo1) and 18% on O (11% on O1); and the lowest mode of the waves that double the cell, at q = (1/2, 0, 1/2), is 45 cm⁻¹, with 55% of its kinetic energy on Mo (35% on Mo2 and 20% on Mo1), 29% on O (16% on O1 and 13% on O2) and 13% on Y. A mode can be low because its atoms are heavy, so these shares needn't show which atom is held most loosely.", "At 600 K its phonons are strongly damped. Heat then also shifts their frequencies, which is left out, and can change the value by a third or more.", "A separate calculation of its harmonic spectrum, by frozen waves, found no imaginary mode at its own wavevectors."]}, "run_times": {"this_property": ["Drawing of randomly displaced supercells: 2 s on 4 vCPUs (AMD EPYC).", "r²SCAN+U single point, 56 runs (spin-polarised): from 29 s (72 atoms, 8 k-points) to 4.9 min (120 atoms, 8 k-points) on 16 vCPUs, summing to 80 min.", "r²SCAN+U single point, 5 runs (spin-polarised): from 2.5 min (72 atoms, 8 k-points) to 7.4 min (120 atoms, 6 k-points) on 16 vCPUs (AMD EPYC), summing to 27 min.", "r²SCAN+U single point (120 atoms, 8 k-points, spin-polarised): 53 min on 32 vCPUs (Intel Xeon).", "r²SCAN+U single point, with its SCF unconverged (120 atoms, 8 k-points, spin-polarised): 25 min on 16 vCPUs (AMD EPYC).", "PBEsol+U single point, 3 runs (24 atoms, spin-polarised): from 12 s (40 k-points) to 58 s (140 k-points) on 16 vCPUs (AMD EPYC), summing to 87 s.", "PBEsol+U single point, 2 runs (24 atoms, 24 k-points, spin-polarised, light settings): 18 to 21 s each on 4 vCPUs (AMD EPYC).", "PBEsol+U search for the lowest filling of the orbitals, 2 runs (24 atoms, 12 k-points, spin-polarised, light settings): 16 to 88 s each on 4 vCPUs (AMD EPYC).", "PBEsol+U relaxation, 2 runs (24 atoms, spin-polarised): 28 s (72 k-points, 2 steps) and 54 s (40 k-points, 14 steps) on 16 vCPUs (AMD EPYC).", "PBEsol+U single point with band energies, 3 runs (24 atoms, 140 k-points, spin-polarised): from 46 s (bands at 30 k-points) to 70 s (bands at 131 k-points) on 16 vCPUs (AMD EPYC), summing to 2.8 min.", "PBEsol+U DFPT permittivity and Born charges with their ground state (24 atoms, 90 k-points, further k-points of its own for the field's response, spin-polarised): 2.9 min on 16 vCPUs (AMD EPYC).", "phono3py and FourPhonon, phonon Boltzmann transport with three-phonon scattering and randomly sampled four-phonon processes, after a fit of force constants to given forces (12 atoms, 810 three-phonon q-points): 4.0 min on 16 vCPUs (AMD EPYC).", "Together these used 67 vCPU-hours."]}}